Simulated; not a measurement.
{"formula": "SiCH2Cl3", "space_group": "P2_1/c", "property": "refractive index and optical absorption", "method": {"name": "r²SCAN+rVV10 by independent particles, moved to HSE06's gap, without excitons, local fields, phonons or spin–orbit coupling", "program": "dft", "known_error": "In our tests on three crystals of molecules or rare-gas atoms the refractive index was 6 to 9% too high, partly because their relaxed cells are denser than the measured ones."}, "notes": ["The onsets rest on HSE06's gap, which is too narrow in such crystals, and leave out excitons, which lower a real edge and so take back much of that error, or reverse it. In our two tests, that gap lay 0.3 and 0.4 eV above the measured edge of absorption.", "The remaining notes are on the crystal's structure and ground state.", "In a crystal of molecules, the gap in r²SCAN+rVV10 was typically 35 to 45% narrower than by G₀W₀ in our tests."], "structure": {"cell": {"a": 6.087, "b": 9.312, "c": 11.007, "beta": 122.64}, "sites": [["Si", "4e", 0.1979, 0.1592, 0.3415], ["C", "4e", 0.3637, 0.0199, 0.4831], ["H", "4e", 0.2355, 0.5743, 0.9468], ["H", "4e", 0.3736, 0.0603, 0.5795], ["Cl", "4e", 0.1646, 0.6989, 0.1981], ["Cl", "4e", 0.1603, 0.0967, 0.1538], ["Cl", "4e", 0.4033, 0.1534, 0.9019]], "relaxed_in": "r²SCAN+rVV10", "starting_structure": "a measured one from the Crystallography Open Database"}, "values": {"refractive_index_at_long_wavelengths": 1.67, "electronic_permittivity": 2.79, "refractive_index_at_589_nm": 1.69, "refractive_index_at_589_nm_by_polarisation": {"nearly perpendicular to the ab plane": 1.68, "along b": 1.68, "at 6° from a": 1.71}, "birefringence_at_long_wavelengths": 0.033, "birefringence_at_589_nm": 0.035, "abbe_number": 51, "onset_of_direct_absorption_at_1_per_μm_eV": 7.19, "onset_above_band_gap_eV": 0.3, "onset_of_direct_absorption_at_10_per_μm_eV": 7.44, "direct_absorption_at_589_nm_per_μm": 0, "efficiency_of_an_ideal_solar_cell_0.5_μm_thick_by_direct_absorption_percent": 0.0}, "ground_state": {"method": "r²SCAN+rVV10", "program": "dft", "energy_above_hull_meV_per_atom": 8, "magnetic_order": "none"}, "notes_on_the_results": {"notes": ["Every transition is moved up by 0.81 eV, which makes the least direct gap 7.01 eV, as in HSE06. The band gap in HSE06 is 6.89 eV, and without phonons nothing is absorbed between the two.", "The transition across r²SCAN+rVV10's least direct gap, at Γ, is forbidden or nearly so: its Kane energy 2|p|²/m is under 0.01 eV. The first transition at that point whose mean Kane energy is 1 eV or more lies 0.49 eV higher.", "Some polarisation reaches 1 per μm at 7.15 eV, and at 7.49 eV all of them do, a spread of 0.35 eV. The first polarisation lies along b and the last at 25° from a, 90° apart.", "Up to 14 eV, the mean ε₂, smoothed by 0.1 eV, has peaks of 4.3 at 10.1 eV and 5.4 at 11.4 eV."]}, "run_times": {"this_property": ["HSE06 single point with band energies (28 atoms, 12 k-points, bands at 6 k-points): 15 s on 16 vCPUs (AMD EPYC).", "r²SCAN+rVV10 single point with independent-particle optics (28 atoms, 45 k-points, 173 bands, k·p interpolation between the k-points): 35 s on 16 vCPUs (AMD EPYC).", "r²SCAN+rVV10 single point with independent-particle optics (28 atoms, 45 k-points, 1 k-point for the optics, 68 empty bands): 22 s on 16 vCPUs (AMD EPYC).", "Together these used 19 vCPU-minutes."]}}